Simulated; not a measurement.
{"formula": "Li3SmS3", "space_group": "R-3", "property": "effective masses", "method": {"name": "r²SCAN without spin–orbit coupling or phonons, as the bare bands' conductivity masses, averaged over each edge's carriers at 300 K", "program": "Our DFT code and BoltzTraP2 26.3.1", "known_error": "We have no test with 4f electrons in the core, and in our tests against HSE06 with spin–orbit coupling, r²SCAN's mean masses were 8% off for the electrons of 12 semiconductors and 13% off for the holes of nine, which were mostly too light."}, "notes": ["A carrier's mass is the harmonic mean over directions.", "The distance to the next band is the least at one k-point, among the states within 0.1 eV of the edge.", "Real 4f levels, which are left out, can lie within the gap, and then take the place of a band edge.", "Coordinates of k are in the reciprocal axes of the conventional cell.", "The remaining notes are on the crystal's structure and ground state.", "Sm is calculated as trivalent, with its 4f electrons held in the core, so their moment and levels are left out. Its PAW file is pslibrary's, regenerated with an added f projector that was set by agreement with VASP.", "Sm's empty 4f level may really lie below the conduction band, and narrow the gap.", "The gap in r²SCAN is usually too narrow, unless a real 4f level lies inside it."], "values": {"electron_mass_mₑ": 1.2, "electron_masses_by_direction_mₑ": {"in the ab plane": 0.88, "along c": 4.9}, "electron_density_of_states_mass_mₑ": 3.7, "effective_density_of_conduction_states_at_300_K_per_cm3": 1.8e+20, "conduction_bottom_at": "zone-boundary point k = (0.5, 0, 0.5)", "distance_to_the_next_conduction_band_eV": 0.21, "hole_mass_mₑ": 1.1, "hole_masses_by_direction_mₑ": {"in the ab plane": 2.2, "along c": 0.51}, "hole_density_of_states_mass_mₑ": 1.3, "effective_density_of_valence_states_at_300_K_per_cm3": 3.9e+19, "valence_top_at": "Γ", "distance_to_the_next_valence_band_eV": 0.01}, "structure": {"cell": {"a": 7.041, "c": 19.607}, "sites": [["Li", "18f", 0.01, 0.3065, 0.1224], ["Sm", "6c", 0, 0, 0.3336], ["S", "18f", 0.0038, 0.3636, 0.915]], "relaxed_in": "r²SCAN", "starting_structure": "a calculated one from the Alexandria database"}, "ground_state": {"method": "r²SCAN", "program": "our DFT code", "energy_above_hull_meV_per_atom": 13, "magnetic_order_without_4f_moments": "none"}, "run_times": {"this_property": ["Our DFT code, r²SCAN single point with band energies, 2 runs (14 atoms, 50 k-points): 14 s (bands at 33 k-points) and 16 s (bands at 40 k-points) on 4 vCPUs (Intel Xeon).", "Our DFT code, r²SCAN single point with band energies, 4 runs (14 atoms, 50 k-points): from 10 s (bands at 263 k-points) to 24 s (bands at 320 k-points) on 16 vCPUs (Intel Xeon), summing to 64 s.", "BoltzTraP2, band interpolation and Boltzmann transport (14 atoms, 8 bands, 586 irreducible k-points): 26 s on 4 vCPUs (Intel Xeon).", "Together these used 21 vCPU-minutes."]}}